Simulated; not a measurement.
{"formula": "Ce2FeO5", "space_group": "Pnma", "property": "Bader charges", "method": {"name": "r²SCAN+U (U = 1 eV on Ce and 2.5 eV on Fe), with Bader's analysis of the density", "program": "our DFT code", "known_error": "In our tests on over 100 crystals, our DFT code's and VASP's mean charges of an element differed by 0.01 e in the median, and by about 0.3 e at most, in perchlorates, where our DFT code's match a calculation with all the electrons."}, "notes": ["A Bader charge is not an oxidation state: in a salt it's usually smaller, and in an alloy it also counts how the atoms share the space.", "Our own script averages the atoms' charges, and gives any maximum of the density on a bond between two like atoms of a non-metal or metalloid to those atoms.", "The remaining notes are on the crystal's structure and ground state.", "In our tests on oxides, the gap in r²SCAN with a U missed measured ones by 0.5 eV on average, and was about as often too wide as too narrow.", "r²SCAN+U can choose the wrong magnetic order, or give one to a crystal that really has none."], "caution": "The crystal's structure or ground state is in some doubt; see the notes after the results.", "structure": {"cell": {"a": 10.7, "b": 3.804, "c": 11.371}, "sites": [["Ce", "4c", 0.0995, 0.25, 0.2207], ["Ce", "4c", 0.1419, 0.25, 0.5621], ["Fe", "4c", 0.1881, 0.25, 0.8762], ["O", "4c", 0.0251, 0.25, 0.8178], ["O", "4c", 0.2194, 0.25, 0.0456], ["O", "4c", 0.2485, 0.25, 0.382], ["O", "4c", 0.2739, 0.25, 0.7241], ["O", "4c", 0.4853, 0.25, 0.0974]], "relaxed_in": "r²SCAN+U (U = 1 eV on Ce and 2.5 eV on Fe)", "starting_structure": "a calculated one from the Alexandria database"}, "values": {"mean_charges_e": {"Ce": 2.32, "Fe": 1.84, "O": -1.3}, "mean_basin_volumes_Å3": {"Ce": 16.6, "Fe": 9.2, "O": 14.6}}, "ground_state": {"method": "r²SCAN+U", "program": "our DFT code", "energy_above_hull_meV_per_atom": 53, "magnetic_order": "antiferromagnetic"}, "notes_on_the_results": {"notes": ["The remaining notes are on the crystal's structure and ground state.", "The lowest calculated mixture of competing phases rests on the fitted energy of Fe, with which that metal's compounds are usually off by 0.1 eV for each of its atoms, and seldom by over 0.3. Alloys and other metal-rich compounds of Fe are left out in r²SCAN+U, and one of them might lower the mixture."]}, "run_times": {"this_property": ["Our DFT code, r²SCAN+U single point with Bader charges (64 atoms, 120 k-points, spin-polarised): 29 min on 32 vCPUs (Intel Xeon)."]}}